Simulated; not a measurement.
{"formula": "Cs2TlCoF6", "space_group": "Immm", "property": "effective masses", "method": {"name": "r²SCAN+U without spin–orbit coupling or phonons, as the bare bands' conductivity masses, averaged over each edge's carriers at 300 K", "program": "The DFT code and BoltzTraP2 26.3.1"}, "notes": ["A carrier's mass is the harmonic mean over directions.", "The distance to the next band is the least at one k-point, among the states within 0.1 eV of the edge.", "The masses are averaged over magnetic domains.", "The moments are held in their order, which a real crystal may have lost at 300 K. Another order, even of nearly the same energy, can halve or double a heavy mass.", "Values are capped at 50 mₑ. A heavier mass is only rough, and the interpolation's noise can make it far too light.", "These masses can depend strongly on the U, and with the same U two codes differed by a quarter in one of our tests. Real carriers in such a crystal may hop as small polarons, which are left out.", "The remaining notes are on the crystal's structure and ground state.", "In our tests on five chlorides and bromides, the gap in r²SCAN with a U was up to 1.5 eV too narrow. We have tested no fluoride, whose gap may be several eV too narrow.", "r²SCAN+U can choose the wrong magnetic order, or give one to a crystal that really has none.", "With a U, an order of the d orbitals can distort a crystal far more than it really does."], "caution": "Some of these results are doubtful; see the notes after them.", "structure": {"cell": {"a": 6.451, "b": 6.485, "c": 9.201}, "sites": [["Cs", "4i", 0, 0, 0.2504], ["Tl", "2b", 0, 0.5, 0.5], ["Co", "2d", 0.5, 0, 0.5], ["F", "4j", 0.5, 0, 0.2877], ["F", "8n", 0.2066, 0.2878, 0]], "relaxed_in": "r²SCAN+U (U = 2.3 eV on Co)", "starting_structure": "a calculated one from the Materials Project"}, "values": {"electron_mass_mₑ": "over 50", "electron_masses_by_direction_mₑ": {"along b": "over 50", "along c": "over 50", "along a": "over 50"}, "electron_density_of_states_mass_mₑ": 24, "effective_density_of_conduction_states_at_300_K_per_cm3": 2.9e+21, "distance_to_the_next_conduction_band_of_its_spin_eV": 0.24, "hole_mass_mₑ": 0.98, "hole_masses_by_direction_mₑ": {"along c": 0.76, "along b": 1.1, "along a": 1.2}, "hole_density_of_states_mass_mₑ": 1.3, "effective_density_of_valence_states_at_300_K_per_cm3": 3.7e+19, "distance_to_the_next_valence_band_of_its_spin_eV": 0.56}, "ground_state": {"method": "r²SCAN+U", "program": "dft", "energy_above_hull_meV_per_atom": 21, "magnetic_order": "antiferromagnetic"}, "notes_on_the_results": {"notes": ["Electrons: 68 mₑ along b, 98 along c and 200 along a, with a harmonic mean of 100. Their density-of-states mass, with all bands and valleys, is 23.9 mₑ. At the edge's own wavevector, the next band of its spin lies 0.27 eV higher. Among the states within 0.1 eV of the edge, that vertical distance falls to about 0.24 eV.", "The gap of these bands, 1.52 eV, is well under HSE06's, 2.65, but HSE06 can overstate the gaps of such compounds, so either may be the nearer.", "The magnetic cell is twice as large as the crystal's primitive cell. That folds the bands, so the next band can be the same one, brought from another wavevector.", "The remaining notes are on the crystal's structure and ground state.", "The crystal's structure is within 0.1 Å of space group Fm-3m.", "The crystal's relaxation began in space group Fm-3m with 10 atoms in the primitive cell, and didn't keep that symmetry."], "on_the_method": {"known_error": "We have no test on magnets or on bands as narrow as its electrons', whose masses depend strongly on the functional and the U, and whose real carriers often hop as small polarons."}}, "run_times": {"this_property": ["r²SCAN+U single point with band energies, 6 runs (20 atoms, 108 k-points, spin-polarised): from 11 s (bands at 1 k-point) to 2.7 min (bands at 320 k-points) on 16 vCPUs, summing to 6.8 min.", "BoltzTraP2, band interpolation and Boltzmann transport (20 atoms, 8 bands, 561 irreducible k-points): 6 s on 4 vCPUs (AMD EPYC).", "Together these used 1.8 vCPU-hours."]}}